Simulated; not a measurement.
{"material": "In₀.₁₂₅Al₀.₃₁₂₅Ga₀.₅₆₂₅N/In₀.₁₈₇₅Ga₀.₈₁₂₅N on ZnO(0001)", "family": "junctions of wurtzite nitrides and oxides", "design": {"substrate": "ZnO", "face": "0001", "first": "In0.125Al0.3125Ga0.5625N", "second": "In0.1875Ga0.8125N"}, "junction": "In₀.₁₂₅Al₀.₃₁₂₅Ga₀.₅₆₂₅N/In₀.₁₈₇₅Ga₀.₈₁₂₅N on ZnO(0001)", "substrate": "ZnO", "face": "0001", "method": "VASP 6.6.1, with our DFT code for larger cells. Each layer is strained to the substrate's lattice and relaxed in r²SCAN+rVV10. Its band edges are HSE06's, plus the shift that spin–orbit coupling gives the valence edge in r²SCAN. In the second layer, the runs without and with the coupling were repeated with a tighter solver, and the shift is from those. A superlattice of the two, relaxed in r²SCAN, lines them up. An alloy's conduction edge is the centre of its lowest unfolded valley. For the second layer, our DFT code then relaxed the small cell and several random ones of 256 atoms in r²SCAN+rVV10, under the same strain, and calculated their levels in HSE06. The random cells' mean edges take the place of the small cell's. They are lined up with that cell by the mean potential at their atoms. The two programs' energies are matched at the small cell's highest filled and lowest empty levels, and our DFT code's unfolded weights are scaled to match VASP's in the small cell. The superlattice, the spin–orbit shift and the structures that are shown are the small cell's.", "check_against_measurements": {"summary": "Against ten measured wurtzite junctions, all with GaN or ZnO as one side, changes in the barrier for holes were worse than predicting none. That comes from ScAlN on GaN, which missed a second-hand value (Jin et al., 2020, as quoted by Lonergan et al., 2026) by 0.79 eV. Our DFT code gives the same barrier within 0.01, and the cause is unchecked. Scandium was left out of these rules after that was seen. The other nine missed by 0.07 on average, where their measured barriers average only 0.11 and none is over 0.25, so they miss the bar too. Of four barriers for electrons, two came out at about half the measured value, and one at over twice it. Larger barriers are unchecked, and the gaps weren't scored.", "properties": {"barrier for electrons": {"bar": "missed, with only four measured junctions against the six needed, which were 0.18 eV off on barriers that average 0.33", "least_change_taken_as_resolved": "0.35 eV"}, "barrier for holes": {"bar": "missed, with an error in a change of 0.25 eV, or 0.09 without one junction with scandium, where predicting no change has 0.17 and the bar is half of that", "least_change_taken_as_resolved": "0.35 eV"}}, "failed": {"barrier for holes, counting one junction with scandium, which was then left out of the family": "an error in a change of 0.25 eV, against a bar of 0.09 and 0.17 for predicting no change"}}, "limits": "The atoms are at rest and the interfaces abrupt. Each layer is taken as coherent and uniform, whether or not it could be grown so. This method's gaps are mostly too small, by up to about 0.3 eV in cubic III–V compounds, 0.5 in cubic II–VI ones and 0.9 in ZnO, so it can close a narrow gap that is really open. On this polar face the layers' polarisation gives them fields. The barriers are the steps at the interfaces, without those. In the second layer, the small cell lines indium up in a chain, which tends to lift and split its top valence levels. That is why the edges are from larger cells. The splitting and the structures that are shown, the superlattice's too, have the chain, and aren't the random alloy's. The random cells' standard errors are only from the scatter between them, and their edges aren't known to have converged with their size. The alloy of the first layer has only its small cell. An alloy's small cell can split its top valence bands without any strain, which lifts its valence edge. The small cell also mixes the valleys, so the conduction edge can lie 0.3 eV or more above the cell's lowest level, and is then uncertain by about 0.1. The line-up is the mean over two cuts of the alloy's cell, of which the first is shown. The check against measurements was made without the larger cells or the tighter solver, so it doesn't test those steps.", "definition": "A barrier is the step in energy that a carrier meets in passing from the first layer into the second, as the mean of the superlattice's two interfaces. For electrons it is the second layer's conduction edge less the first's, and for holes the first layer's valence edge less the second's.", "barriers_eV": {"HSE06": {"electrons": -0.485, "holes": -0.204}, "HSE06 with spin–orbit coupling": {"electrons": -0.485, "holes": -0.205}}, "alignment_as_calculated": "of type I, with both carriers in the second layer, though its smaller barrier is near enough to zero for the method's error to change the type", "fields_along_0001_in_the_superlattices_layers_MV_per_cm": [2.0, -2.2], "first_layer": {"material": "In0.125Al0.3125Ga0.5625N", "cell": "one special quasirandom structure of 32 atoms", "unstrained_a_by_Vegards_law_A": 3.202, "mean_strain_in_plane_percent": 0.81, "strain_along_growth_axis_percent": -0.26, "mean_tensile_stress_in_plane_GPa": 3.4, "mean_bond_lengths_A": {"Al–N": 1.919, "Ga–N": 1.962, "In–N": 2.104}, "band_gap_eV": {"HSE06": 3.185, "HSE06 with spin–orbit coupling": 3.187}, "HSE06_valleys_above_conduction_edge_eV": {"Γ": [0.0], "U": [2.07, 2.12, 2.12], "M": [2.89, 2.89, 2.89], "K": [2.98]}, "r2SCAN_splitting_of_top_two_valence_bands_by_strain_and_the_cells_low_symmetry_eV": 0.102, "structure_before_relaxing": {"cell_A": [[6.456, 0.0, 0.0], [-3.228, 5.591, 0.0], [0.0, 0.0, 10.314]], "symbols": ["In", "N", "Al", "N", "Ga", "N", "Ga", "N", "Al", "N", "Al", "N", "Ga", "N", "Ga", "N", "Ga", "N", "Al", "N", "Ga", "N", "In", "N", "Ga", "N", "Ga", "N", "Ga", "N", "Al", "N"], "positions_A": [[0.0, 1.864, 1.289], [0.0, 1.864, 3.223], [1.614, 0.932, 3.868], [1.614, 0.932, 0.645], [0.0, 1.864, 6.446], [0.0, 1.864, 8.38], [1.614, 0.932, 9.025], [1.614, 0.932, 5.802], [-1.614, 4.659, 1.289], [-1.614, 4.659, 3.223], [0.0, 3.727, 3.868], [0.0, 3.727, 0.645], [-1.614, 4.659, 6.446], [-1.614, 4.659, 8.38], [0.0, 3.727, 9.025], [0.0, 3.727, 5.802], [3.228, 1.864, 1.289], [3.228, 1.864, 3.223], [4.842, 0.932, 3.868], [4.842, 0.932, 0.645], [3.228, 1.864, 6.446], [3.228, 1.864, 8.38], [4.842, 0.932, 9.025], [4.842, 0.932, 5.802], [1.614, 4.659, 1.289], [1.614, 4.659, 3.223], [3.228, 3.727, 3.868], [3.228, 3.727, 0.645], [1.614, 4.659, 6.446], [1.614, 4.659, 8.38], [3.228, 3.727, 9.025], [3.228, 3.727, 5.802]]}, "structure_after_relaxing": {"cell_A": [[6.456, 0.0, 0.0], [-3.228, 5.591, 0.0], [0.0, 0.0, 10.337]], "symbols": ["In", "N", "Al", "N", "Ga", "N", "Ga", "N", "Al", "N", "Al", "N", "Ga", "N", "Ga", "N", "Ga", "N", "Al", "N", "Ga", "N", "In", "N", "Ga", "N", "Ga", "N", "Ga", "N", "Al", "N"], "positions_A": [[0.031, 1.882, 1.34], [-0.001, 1.863, 3.475], [1.619, 0.912, 3.894], [1.713, 0.84, 0.62], [0.017, 1.874, 6.386], [0.104, 1.924, 8.345], [1.633, 0.931, 9.0], [1.623, 0.909, 5.782], [-1.603, 4.665, 1.271], [-1.577, 4.681, 3.203], [-0.015, 3.742, 3.894], [-0.03, 3.859, 0.62], [-1.62, 4.656, 6.448], [-1.658, 4.634, 8.41], [0.009, 3.744, 9.0], [-0.015, 3.747, 5.782], [3.213, 1.864, 1.327], [3.214, 1.823, 3.301], [4.827, 0.923, 3.903], [4.752, 0.88, 0.773], [3.207, 1.877, 6.412], [3.132, 1.972, 8.356], [4.832, 0.926, 9.0], [4.829, 0.924, 5.813], [1.607, 4.646, 1.327], [1.572, 4.668, 3.301], [3.237, 3.732, 3.848], [3.262, 3.747, 0.642], [1.615, 4.634, 6.412], [1.66, 4.522, 8.356], [3.22, 3.723, 9.032], [3.239, 3.733, 5.79]]}}, "second_layer": {"material": "In0.1875Ga0.8125N", "cell": "one special quasirandom structure of 32 atoms, and 6 random cells of 256 for its edges", "unstrained_a_by_Vegards_law_A": 3.25, "mean_strain_in_plane_percent": -0.68, "strain_along_growth_axis_percent": 0.55, "mean_tensile_stress_in_plane_GPa": -2.5, "mean_bond_lengths_A": {"Ga–N": 1.956, "In–N": 2.104}, "band_gap_eV": {"HSE06": 2.496, "HSE06 with spin–orbit coupling": 2.498}, "standard_errors_of_the_random_cells_mean_eV": {"valence_edge": 0.006, "conduction_edge": 0.004, "gap": 0.01}, "small_cells_HSE06_valleys_above_its_own_conduction_edge_eV": {"Γ": [0.0], "U": [2.51, 2.48, 2.51], "K": [3.51], "M": [3.6, 3.6, 3.6]}, "small_cells_r2SCAN_splitting_of_top_two_valence_bands_by_strain_and_its_low_symmetry_eV": 0.076, "small_cells_own_highest_level_above_the_valence_edge_eV": 0.084, "structure_before_relaxing": {"cell_A": [[6.456, 0.0, 0.0], [-3.228, 5.591, 0.0], [0.0, 0.0, 10.605]], "symbols": ["In", "N", "Ga", "N", "Ga", "N", "Ga", "N", "Ga", "N", "Ga", "N", "Ga", "N", "Ga", "N", "In", "N", "Ga", "N", "Ga", "N", "Ga", "N", "Ga", "N", "In", "N", "Ga", "N", "Ga", "N"], "positions_A": [[0.0, 1.864, 1.326], [0.0, 1.864, 3.314], [1.614, 0.932, 3.977], [1.614, 0.932, 0.663], [0.0, 1.864, 6.628], [0.0, 1.864, 8.617], [1.614, 0.932, 9.279], [1.614, 0.932, 5.965], [-1.614, 4.659, 1.326], [-1.614, 4.659, 3.314], [0.0, 3.727, 3.977], [0.0, 3.727, 0.663], [-1.614, 4.659, 6.628], [-1.614, 4.659, 8.617], [0.0, 3.727, 9.279], [0.0, 3.727, 5.965], [3.228, 1.864, 1.326], [3.228, 1.864, 3.314], [4.842, 0.932, 3.977], [4.842, 0.932, 0.663], [3.228, 1.864, 6.628], [3.228, 1.864, 8.617], [4.842, 0.932, 9.279], [4.842, 0.932, 5.965], [1.614, 4.659, 1.326], [1.614, 4.659, 3.314], [3.228, 3.727, 3.977], [3.228, 3.727, 0.663], [1.614, 4.659, 6.628], [1.614, 4.659, 8.617], [3.228, 3.727, 9.279], [3.228, 3.727, 5.965]]}, "structure_after_relaxing": {"cell_A": [[6.456, 0.0, 0.0], [-3.228, 5.591, 0.0], [0.0, 0.0, 10.62]], "symbols": ["In", "N", "Ga", "N", "Ga", "N", "Ga", "N", "Ga", "N", "Ga", "N", "Ga", "N", "Ga", "N", "In", "N", "Ga", "N", "Ga", "N", "Ga", "N", "Ga", "N", "In", "N", "Ga", "N", "Ga", "N"], "positions_A": [[0.0, 1.859, 1.363], [-0.0, 1.861, 3.505], [1.626, 0.909, 4.06], [1.599, 0.827, 0.518], [0.0, 1.869, 6.627], [-0.0, 1.875, 8.596], [1.606, 0.919, 9.224], [1.617, 0.915, 6.024], [-1.598, 4.676, 1.266], [-1.516, 4.725, 3.245], [-0.0, 3.762, 4.002], [0.0, 3.82, 0.589], [-1.601, 4.654, 6.682], [-1.606, 4.649, 8.62], [-0.0, 3.734, 9.262], [-0.0, 3.74, 5.979], [3.228, 1.845, 1.311], [3.228, 1.756, 3.435], [4.83, 0.909, 4.06], [4.857, 0.827, 0.518], [3.228, 1.85, 6.681], [3.228, 1.866, 8.64], [4.85, 0.919, 9.224], [4.839, 0.915, 6.024], [1.598, 4.676, 1.266], [1.516, 4.725, 3.245], [3.228, 3.764, 4.021], [3.228, 3.836, 0.613], [1.601, 4.654, 6.682], [1.606, 4.649, 8.62], [3.228, 3.744, 9.26], [3.228, 3.728, 6.144]]}}, "superlattice_before_relaxing": {"cell_A": [[6.456, 0.0, 0.0], [-3.228, 5.591, 0.0], [0.0, 0.0, 31.436]], "symbols": ["In", "N", "Al", "N", "Ga", "N", "Ga", "N", "Al", "N", "Al", "N", "Ga", "N", "Ga", "N", "Ga", "N", "Al", "N", "Ga", "N", "In", "N", "Ga", "N", "Ga", "N", "Ga", "N", "Al", "N", "In", "N", "Al", "N", "Al", "N", "Al", "N", "Ga", "N", "Al", "N", "Ga", "N", "Ga", "N", "In", "N", "Ga", "N", "Ga", "N", "Ga", "N", "Ga", "N", "Ga", "N", "Ga", "N", "Ga", "N", "In", "N", "Ga", "N", "Ga", "N", "Ga", "N", "Ga", "N", "In", "N", "Ga", "N", "Ga", "N", "In", "N", "Ga", "N", "Ga", "N", "Ga", "N", "In", "N", "Ga", "N", "Ga", "N", "In", "N"], "positions_A": [[0.031, 1.882, 1.34], [-0.001, 1.863, 3.475], [1.619, 0.912, 3.894], [1.713, 0.84, 0.62], [0.017, 1.874, 6.386], [0.104, 1.924, 8.345], [1.633, 0.931, 9.0], [1.623, 0.909, 5.782], [-1.603, 4.665, 1.271], [-1.577, 4.681, 3.203], [-0.015, 3.742, 3.894], [-0.03, 3.859, 0.62], [-1.62, 4.656, 6.448], [-1.658, 4.634, 8.41], [0.009, 3.744, 9.0], [-0.015, 3.747, 5.782], [3.213, 1.864, 1.327], [3.214, 1.823, 3.301], [4.827, 0.923, 3.903], [4.752, 0.88, 0.773], [3.207, 1.877, 6.412], [3.132, 1.972, 8.356], [4.832, 0.926, 9.0], [4.829, 0.924, 5.813], [1.607, 4.646, 1.327], [1.572, 4.668, 3.301], [3.237, 3.732, 3.848], [3.262, 3.747, 0.642], [1.615, 4.634, 6.412], [1.66, 4.522, 8.356], [3.22, 3.723, 9.032], [3.239, 3.733, 5.79], [0.031, 1.882, 11.678], [-0.001, 1.863, 13.812], [1.619, 0.912, 14.231], [1.713, 0.84, 10.957], [-1.603, 4.665, 11.608], [-1.577, 4.681, 13.54], [-0.015, 3.742, 14.231], [-0.03, 3.859, 10.957], [3.213, 1.864, 11.665], [3.214, 1.823, 13.638], [4.827, 0.923, 14.241], [4.752, 0.88, 11.111], [1.607, 4.646, 11.665], [1.572, 4.668, 13.638], [3.237, 3.732, 14.186], [3.262, 3.747, 10.979], [0.0, 1.859, 16.868], [-0.0, 1.861, 19.011], [1.626, 0.909, 19.566], [1.599, 0.827, 16.024], [0.0, 1.869, 22.133], [-0.0, 1.875, 24.102], [1.606, 0.919, 24.73], [1.617, 0.915, 21.53], [-1.598, 4.676, 16.772], [-1.516, 4.725, 18.751], [-0.0, 3.762, 19.508], [0.0, 3.82, 16.095], [-1.601, 4.654, 22.188], [-1.606, 4.649, 24.126], [-0.0, 3.734, 24.768], [-0.0, 3.74, 21.485], [3.228, 1.845, 16.817], [3.228, 1.756, 18.941], [4.83, 0.909, 19.566], [4.857, 0.827, 16.024], [3.228, 1.85, 22.186], [3.228, 1.866, 24.145], [4.85, 0.919, 24.73], [4.839, 0.915, 21.53], [1.598, 4.676, 16.772], [1.516, 4.725, 18.751], [3.228, 3.764, 19.527], [3.228, 3.836, 16.118], [1.601, 4.654, 22.188], [1.606, 4.649, 24.126], [3.228, 3.744, 24.766], [3.228, 3.728, 21.65], [0.0, 1.859, 27.489], [-0.0, 1.861, 29.632], [1.626, 0.909, 30.186], [1.599, 0.827, 26.644], [-1.598, 4.676, 27.392], [-1.516, 4.725, 29.371], [-0.0, 3.762, 30.128], [0.0, 3.82, 26.715], [3.228, 1.845, 27.437], [3.228, 1.756, 29.561], [4.83, 0.909, 30.186], [4.857, 0.827, 26.644], [1.598, 4.676, 27.392], [1.516, 4.725, 29.371], [3.228, 3.764, 30.147], [3.228, 3.836, 26.739]]}, "superlattice_after_relaxing": {"cell_A": [[6.456, 0.0, 0.0], [-3.228, 5.591, 0.0], [0.0, 0.0, 31.436]], "symbols": ["In", "N", "Al", "N", "Ga", "N", "Ga", "N", "Al", "N", "Al", "N", "Ga", "N", "Ga", "N", "Ga", "N", "Al", "N", "Ga", "N", "In", "N", "Ga", "N", "Ga", "N", "Ga", "N", "Al", "N", "In", "N", "Al", "N", "Al", "N", "Al", "N", "Ga", "N", "Al", "N", "Ga", "N", "Ga", "N", "In", "N", "Ga", "N", "Ga", "N", "Ga", "N", "Ga", "N", "Ga", "N", "Ga", "N", "Ga", "N", "In", "N", "Ga", "N", "Ga", "N", "Ga", "N", "Ga", "N", "In", "N", "Ga", "N", "Ga", "N", "In", "N", "Ga", "N", "Ga", "N", "Ga", "N", "In", "N", "Ga", "N", "Ga", "N", "In", "N"], "positions_A": [[-0.0, 1.873, 1.302], [0.002, 1.861, 3.451], [1.627, 0.916, 3.903], [1.705, 0.818, 0.658], [0.025, 1.873, 6.403], [0.108, 1.922, 8.35], [1.637, 0.93, 9.002], [1.626, 0.915, 5.783], [-1.587, 4.669, 1.356], [-1.554, 4.683, 3.254], [-0.003, 3.736, 3.912], [-0.04, 3.873, 0.624], [-1.617, 4.656, 6.442], [-1.656, 4.635, 8.4], [0.01, 3.746, 8.993], [-0.006, 3.74, 5.79], [3.227, 1.825, 1.343], [3.235, 1.803, 3.309], [4.839, 0.926, 3.934], [4.744, 0.858, 0.631], [3.211, 1.879, 6.418], [3.135, 1.972, 8.353], [4.833, 0.927, 9.005], [4.839, 0.927, 5.827], [1.584, 4.668, 1.362], [1.569, 4.684, 3.32], [3.243, 3.727, 3.842], [3.264, 3.749, 0.87], [1.623, 4.633, 6.418], [1.664, 4.524, 8.353], [3.224, 3.723, 9.025], [3.241, 3.73, 5.783], [0.036, 1.892, 11.664], [0.001, 1.875, 13.791], [1.614, 0.901, 14.196], [1.717, 0.841, 10.952], [-1.603, 4.663, 11.595], [-1.58, 4.671, 13.516], [-0.012, 3.754, 14.22], [-0.03, 3.865, 10.937], [3.215, 1.875, 11.662], [3.212, 1.838, 13.633], [4.831, 0.908, 14.183], [4.754, 0.884, 11.111], [1.612, 4.64, 11.643], [1.575, 4.655, 13.6], [3.232, 3.752, 14.207], [3.267, 3.748, 10.957], [-0.005, 1.853, 16.844], [-0.003, 1.859, 19.003], [1.618, 0.91, 19.575], [1.611, 0.805, 16.043], [-0.003, 1.869, 22.134], [-0.002, 1.876, 24.101], [1.603, 0.92, 24.719], [1.613, 0.916, 21.537], [-1.594, 4.673, 16.82], [-1.517, 4.722, 18.787], [-0.002, 3.753, 19.518], [-0.01, 3.831, 16.104], [-1.602, 4.654, 22.183], [-1.606, 4.651, 24.121], [-0.001, 3.734, 24.757], [-0.002, 3.736, 21.493], [3.222, 1.84, 16.846], [3.224, 1.753, 18.965], [4.83, 0.91, 19.571], [4.835, 0.814, 16.035], [3.226, 1.849, 22.183], [3.227, 1.865, 24.143], [4.85, 0.921, 24.722], [4.838, 0.916, 21.535], [1.585, 4.676, 16.802], [1.51, 4.723, 18.776], [3.222, 3.761, 19.537], [3.228, 3.839, 16.176], [1.597, 4.655, 22.184], [1.603, 4.652, 24.122], [3.226, 3.746, 24.746], [3.225, 3.727, 21.66], [0.0, 1.864, 27.485], [0.001, 1.868, 29.641], [1.642, 0.898, 30.145], [1.595, 0.832, 26.635], [-1.603, 4.677, 27.366], [-1.528, 4.721, 29.336], [-0.004, 3.788, 30.094], [-0.001, 3.82, 26.706], [3.225, 1.858, 27.406], [3.223, 1.778, 29.528], [4.812, 0.903, 30.131], [4.858, 0.832, 26.64], [1.601, 4.675, 27.369], [1.526, 4.718, 29.344], [3.229, 3.771, 30.159], [3.226, 3.843, 26.714]]}, "run_times": ["r²SCAN+rVV10 relaxation of the 32-atom cell in our DFT code (32 atoms): 17 s on 16 vCPUs (AMD EPYC).", "HSE06 levels of the 32-atom cell in our DFT code (32 atoms): 32 s on 16 vCPUs (Intel Xeon).", "r²SCAN+rVV10 relaxation of a random cell of 256 atoms in our DFT code, 6 runs (256 atoms): 189 to 522 s each on 32 vCPUs (AMD EPYC, Intel Xeon).", "HSE06 levels of a random cell of 256 atoms in our DFT code, 6 runs (256 atoms): 136 to 535 s each on 32 vCPUs (AMD EPYC, Intel Xeon)."]}